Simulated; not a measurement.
{"material": "amorphous Al₀.₆Si₀.₄O₀.₃₈N₀.₈₈ on 4H-SiC", "family": "amorphous insulators on GaN and silicon carbide", "design": {"channel": "4H-SiC", "host": "Al", "guest": "Si", "share": 0.4, "nitrogen": 0.7}, "what": "one periodic stack of amorphous Al₀.₆Si₀.₄O₀.₃₈N₀.₈₈ and 4H-SiC(0001), with two interfaces", "formula": "Al33C120H24N55O23Si142", "method": "Quenched from the melt with the learned potential PET-MAD, and partly relaxed in r²SCAN with the channel's inner planes held. The barriers use this stack's line-up, HSE06 edges for the channel, and dielectric-dependent PBE0 edges for the vibrating glass. The channel is two mirrored halves, whose backs are capped with hydrogen and face each other across a gap.", "check_against_measurements": {"summary": "Barriers for holes were compared with 18 photoemission values from three groups, mostly of simple oxides on GaN. A change of insulator within one group's values was 0.63 eV off, against 1.03 eV for predicting no change, but among the metal oxides alone it was hardly better than predicting no change. Barriers for electrons failed the same check (1.6 eV off, no better than no change), and oxynitrides, the interface's own dipole and the other properties are unchecked.", "properties": {"barrier for holes": {"bar": "missed, with an error in a change of 0.63 eV, where 0.5 was allowed and predicting no change gives 1.03", "least_change_taken_as_resolved": "0.65 eV"}}, "failed": {"barrier for electrons": "an error in a change of 1.63 eV, against a bar of 0.50 and 1.60 for predicting no change"}}, "known_limit": "Against 12 measured cases on GaN and SiC, ten of this method's conduction edges were within about 0.8 eV, as often high as low. MgO's was about 3 eV too low, and that of an oxide of Al and Ti 1.5 eV too high. So a change in the barrier for electrons between insulators was no better than predicting none.", "caveats": ["By our own rule, a cell is partly crystallised if its cations' strongest Bragg peak is over half a perfect crystal's. Glassy ones have 0.15 to 0.4 of it, and some lie between.", "The hybrid's gaps of these glasses can miss those of real films by about 2 eV either way. Silica's is 9.9 eV against a measured 8.9 (Afanas'ev and Stesmans, 2000), and MgO's barriers on GaN are 2.3 eV for holes and 0.1 for electrons, against a measured 1.2 and 2.8 (Supardan and colleagues, 2019)."], "quench_ps": 13.8, "partly_crystallised": false, "strongest_bragg_peak_of_the_cations": 0.378, "barriers_ev": {"electrons": 1.538, "holes": 0.293}, "r2scan_gap_at_one_k_point_ev": 1.976, "largest_force_left_ev_angstrom": 0.063, "structure_from_learned_potential": {"lattice_angstrom": [[9.228, 5.328, 0.0], [-9.228, 5.328, 0.0], [0.0, 0.0, 45.081]], "sites_fractional": [["Si", 0.9962, 0.5045, 0.606], ["Si", 0.1633, 0.8385, 0.6066], ["Si", 0.9974, 0.0068, 0.6072], ["Si", 0.1609, 0.3366, 0.609], ["Si", 0.3263, 0.6675, 0.6089], ["Si", 0.3282, 0.1697, 0.6094], ["Si", 0.4988, 0.5066, 0.6117], ["Si", 0.6636, 0.8435, 0.6088], ["Si", 0.4932, 0.0034, 0.6069], ["Si", 0.6635, 0.3432, 0.6076], ["Si", 0.8306, 0.6716, 0.608], ["Si", 0.8311, 0.1762, 0.6063], ["C", 0.1655, 0.6721, 0.5936], ["C", 0.3296, 0.0049, 0.5933], ["C", 0.1648, 0.1726, 0.5942], ["C", 0.3312, 0.5036, 0.5962], ["C", 0.4941, 0.8347, 0.595], ["C", 0.4944, 0.339, 0.5951], ["C", 0.6627, 0.6735, 0.5954], ["C", 0.8296, 0.0059, 0.5938], ["C", 0.6617, 0.1715, 0.594], ["C", 0.8306, 0.5057, 0.5929], ["C", 0.997, 0.8383, 0.5938], ["C", 0.9982, 0.3381, 0.5927], ["Si", 0.1669, 0.6676, 0.5517], ["Si", 0.3328, 0.0013, 0.5518], ["Si", 0.1668, 0.168, 0.5523], ["Si", 0.3334, 0.5004, 0.553], ["Si", 0.4988, 0.8329, 0.5522], ["Si", 0.4986, 0.3347, 0.5528], ["Si", 0.6656, 0.6676, 0.5528], ["Si", 0.8327, 0.0006, 0.5519], ["Si", 0.6658, 0.1678, 0.5519], ["Si", 0.8326, 0.5009, 0.5517], ["Si", 0.9994, 0.8339, 0.5519], ["Si", 0.9999, 0.3337, 0.5515], ["C", 0.1667, 0.5, 0.5382], ["C", 0.3333, 0.8333, 0.5382], ["C", 0.1667, 1.0, 0.5382], ["C", 0.3333, 0.3333, 0.5382], ["C", 0.5, 0.6667, 0.5382], ["C", 0.5, 0.1667, 0.5382], ["C", 0.6667, 0.5, 0.5382], ["C", 0.8333, 0.8333, 0.5382], ["C", 0.6667, 1.0, 0.5382], ["C", 0.8333, 0.3333, 0.5382], ["C", 0.0, 0.6667, 0.5382], ["C", 0.0, 0.1667, 0.5382], ["Si", 0.1667, 0.5, 0.4962], ["Si", 0.3333, 0.8333, 0.4962], ["Si", 0.1667, 1.0, 0.4962], ["Si", 0.3333, 0.3333, 0.4962], ["Si", 0.5, 0.6667, 0.4962], ["Si", 0.5, 0.1667, 0.4962], ["Si", 0.6667, 0.5, 0.4962], ["Si", 0.8333, 0.8333, 0.4962], ["Si", 0.6667, 1.0, 0.4962], ["Si", 0.8333, 0.3333, 0.4962], ["Si", 0.0, 0.6667, 0.4962], ["Si", 0.0, 0.1667, 0.4962], ["C", 0.1667, 0.6667, 0.4822], ["C", 0.3333, 0.0, 0.4822], ["C", 0.1667, 0.1667, 0.4822], ["C", 0.3333, 0.5, 0.4822], ["C", 0.5, 0.8333, 0.4822], ["C", 0.5, 0.3333, 0.4822], ["C", 0.6667, 0.6667, 0.4822], ["C", 0.8333, 0.0, 0.4822], ["C", 0.6667, 0.1667, 0.4822], ["C", 0.8333, 0.5, 0.4822], ["C", 0.0, 0.8333, 0.4822], ["C", 0.0, 0.3333, 0.4822], ["Si", 0.1667, 0.6667, 0.4403], ["Si", 0.3333, 0.0, 0.4403], ["Si", 0.1667, 0.1667, 0.4403], ["Si", 0.3333, 0.5, 0.4403], ["Si", 0.5, 0.8333, 0.4403], ["Si", 0.5, 0.3333, 0.4403], ["Si", 0.6667, 0.6667, 0.4403], ["Si", 0.8333, 0.0, 0.4403], ["Si", 0.6667, 0.1667, 0.4403], ["Si", 0.8333, 0.5, 0.4403], ["Si", 0.0, 0.8333, 0.4403], ["Si", 0.0, 0.3333, 0.4403], ["C", 1.0, 0.5, 0.4265], ["C", 0.1667, 0.8333, 0.4265], ["C", 0.0, 0.0, 0.4265], ["C", 0.1667, 0.3333, 0.4265], ["C", 0.3333, 0.6667, 0.4265], ["C", 0.3333, 0.1667, 0.4265], ["C", 0.5, 0.5, 0.4265], ["C", 0.6667, 0.8333, 0.4265], ["C", 0.5, 1.0, 0.4265], ["C", 0.6667, 0.3333, 0.4265], ["C", 0.8333, 0.6667, 0.4265], ["C", 0.8333, 0.1667, 0.4265], ["Si", 1.0, 0.5, 0.3845], ["Si", 0.1667, 0.8333, 0.3845], ["Si", 0.0, 0.0, 0.3845], ["Si", 0.1667, 0.3333, 0.3845], ["Si", 0.3333, 0.6667, 0.3845], ["Si", 0.3333, 0.1667, 0.3845], ["Si", 0.5, 0.5, 0.3845], ["Si", 0.6667, 0.8333, 0.3845], ["Si", 0.5, 1.0, 0.3845], ["Si", 0.6667, 0.3333, 0.3845], ["Si", 0.8333, 0.6667, 0.3845], ["Si", 0.8333, 0.1667, 0.3845], ["C", 0.1667, 0.6667, 0.3705], ["C", 0.3333, 0.0, 0.3705], ["C", 0.1667, 0.1667, 0.3705], ["C", 0.3333, 0.5, 0.3705], ["C", 0.5, 0.8333, 0.3705], ["C", 0.5, 0.3333, 0.3705], ["C", 0.6667, 0.6667, 0.3705], ["C", 0.8333, 0.0, 0.3705], ["C", 0.6667, 0.1667, 0.3705], ["C", 0.8333, 0.5, 0.3705], ["C", 0.0, 0.8333, 0.3705], ["C", 0.0, 0.3333, 0.3705], ["H", 0.1667, 0.6667, 0.3468], ["H", 0.3333, 0.0, 0.3468], ["H", 0.1667, 0.1667, 0.3468], ["H", 0.3333, 0.5, 0.3468], ["H", 0.5, 0.8333, 0.3468], ["H", 0.5, 0.3333, 0.3468], ["H", 0.6667, 0.6667, 0.3468], ["H", 0.8333, 0.0, 0.3468], ["H", 0.6667, 0.1667, 0.3468], ["H", 0.8333, 0.5, 0.3468], ["H", 0.0, 0.8333, 0.3468], ["H", 0.0, 0.3333, 0.3468], ["Si", 0.0065, 0.4984, 0.9999], ["Si", 0.1726, 0.8325, 0.9993], ["Si", 0.0082, 0.9988, 0.9973], ["Si", 0.1732, 0.3336, 0.0004], ["Si", 0.3423, 0.668, 0.9999], ["Si", 0.337, 0.1649, 0.9998], ["Si", 0.5066, 0.495, 0.0022], ["Si", 0.6732, 0.8367, 0.9994], ["Si", 0.5045, 0.0004, 0.0024], ["Si", 0.6711, 0.3286, 0.0005], ["Si", 0.8384, 0.6629, 0.9982], ["Si", 0.8419, 0.1674, 0.9994], ["C", 0.1734, 0.6653, 0.0137], ["C", 0.3378, 0.0003, 0.0145], ["C", 0.1712, 0.1657, 0.0136], ["C", 0.3415, 0.5008, 0.0143], ["C", 0.5058, 0.8336, 0.0141], ["C", 0.506, 0.3299, 0.0145], ["C", 0.6719, 0.6675, 0.0124], ["C", 0.8402, 0.0002, 0.0128], ["C", 0.6739, 0.166, 0.0142], ["C", 0.8371, 0.4967, 0.0136], ["C", 0.0031, 0.8307, 0.013], ["C", 0.0048, 0.3318, 0.0141], ["Si", 0.1677, 0.6664, 0.0556], ["Si", 0.3334, 1.0, 0.0561], ["Si", 0.167, 0.1659, 0.0555], ["Si", 0.3344, 0.5002, 0.0562], ["Si", 0.5007, 0.833, 0.0562], ["Si", 0.5008, 0.3324, 0.0563], ["Si", 0.668, 0.6675, 0.0555], ["Si", 0.8351, 0.0003, 0.0553], ["Si", 0.6684, 0.1672, 0.0562], ["Si", 0.8342, 0.4997, 0.0557], ["Si", 0.0004, 0.8329, 0.055], ["Si", 0.0005, 0.3328, 0.0559], ["C", 0.1667, 0.5, 0.0697], ["C", 0.3333, 0.8333, 0.0697], ["C", 0.1667, 1.0, 0.0697], ["C", 0.3333, 0.3333, 0.0697], ["C", 0.5, 0.6667, 0.0697], ["C", 0.5, 0.1667, 0.0697], ["C", 0.6667, 0.5, 0.0697], ["C", 0.8333, 0.8333, 0.0697], ["C", 0.6667, 1.0, 0.0697], ["C", 0.8333, 0.3333, 0.0697], ["C", 0.0, 0.6667, 0.0697], ["C", 0.0, 0.1667, 0.0697], ["Si", 0.1667, 0.5, 0.1117], ["Si", 0.3333, 0.8333, 0.1117], ["Si", 0.1667, 1.0, 0.1117], ["Si", 0.3333, 0.3333, 0.1117], ["Si", 0.5, 0.6667, 0.1117], ["Si", 0.5, 0.1667, 0.1117], ["Si", 0.6667, 0.5, 0.1117], ["Si", 0.8333, 0.8333, 0.1117], ["Si", 0.6667, 1.0, 0.1117], ["Si", 0.8333, 0.3333, 0.1117], ["Si", 0.0, 0.6667, 0.1117], ["Si", 0.0, 0.1667, 0.1117], ["C", 0.1667, 0.6667, 0.1257], ["C", 0.3333, 0.0, 0.1257], ["C", 0.1667, 0.1667, 0.1257], ["C", 0.3333, 0.5, 0.1257], ["C", 0.5, 0.8333, 0.1257], ["C", 0.5, 0.3333, 0.1257], ["C", 0.6667, 0.6667, 0.1257], ["C", 0.8333, 0.0, 0.1257], ["C", 0.6667, 0.1667, 0.1257], ["C", 0.8333, 0.5, 0.1257], ["C", 0.0, 0.8333, 0.1257], ["C", 0.0, 0.3333, 0.1257], ["Si", 0.1667, 0.6667, 0.1676], ["Si", 0.3333, 0.0, 0.1676], ["Si", 0.1667, 0.1667, 0.1676], ["Si", 0.3333, 0.5, 0.1676], ["Si", 0.5, 0.8333, 0.1676], ["Si", 0.5, 0.3333, 0.1676], ["Si", 0.6667, 0.6667, 0.1676], ["Si", 0.8333, 0.0, 0.1676], ["Si", 0.6667, 0.1667, 0.1676], ["Si", 0.8333, 0.5, 0.1676], ["Si", 0.0, 0.8333, 0.1676], ["Si", 0.0, 0.3333, 0.1676], ["C", 1.0, 0.5, 0.1814], ["C", 0.1667, 0.8333, 0.1814], ["C", 0.0, 0.0, 0.1814], ["C", 0.1667, 0.3333, 0.1814], ["C", 0.3333, 0.6667, 0.1814], ["C", 0.3333, 0.1667, 0.1814], ["C", 0.5, 0.5, 0.1814], ["C", 0.6667, 0.8333, 0.1814], ["C", 0.5, 1.0, 0.1814], ["C", 0.6667, 0.3333, 0.1814], ["C", 0.8333, 0.6667, 0.1814], ["C", 0.8333, 0.1667, 0.1814], ["Si", 1.0, 0.5, 0.2234], ["Si", 0.1667, 0.8333, 0.2234], ["Si", 0.0, 0.0, 0.2234], ["Si", 0.1667, 0.3333, 0.2234], ["Si", 0.3333, 0.6667, 0.2234], ["Si", 0.3333, 0.1667, 0.2234], ["Si", 0.5, 0.5, 0.2234], ["Si", 0.6667, 0.8333, 0.2234], ["Si", 0.5, 1.0, 0.2234], ["Si", 0.6667, 0.3333, 0.2234], ["Si", 0.8333, 0.6667, 0.2234], ["Si", 0.8333, 0.1667, 0.2234], ["C", 0.1667, 0.6667, 0.2374], ["C", 0.3333, 0.0, 0.2374], ["C", 0.1667, 0.1667, 0.2374], ["C", 0.3333, 0.5, 0.2374], ["C", 0.5, 0.8333, 0.2374], ["C", 0.5, 0.3333, 0.2374], ["C", 0.6667, 0.6667, 0.2374], ["C", 0.8333, 0.0, 0.2374], ["C", 0.6667, 0.1667, 0.2374], ["C", 0.8333, 0.5, 0.2374], ["C", 0.0, 0.8333, 0.2374], ["C", 0.0, 0.3333, 0.2374], ["H", 0.1667, 0.6667, 0.2611], ["H", 0.3333, 0.0, 0.2611], ["H", 0.1667, 0.1667, 0.2611], ["H", 0.3333, 0.5, 0.2611], ["H", 0.5, 0.8333, 0.2611], ["H", 0.5, 0.3333, 0.2611], ["H", 0.6667, 0.6667, 0.2611], ["H", 0.8333, 0.0, 0.2611], ["H", 0.6667, 0.1667, 0.2611], ["H", 0.8333, 0.5, 0.2611], ["H", 0.0, 0.8333, 0.2611], ["H", 0.0, 0.3333, 0.2611], ["O", 0.8204, 0.631, 0.9626], ["Al", 0.5502, 0.9157, 0.6743], ["N", 0.2513, 0.9997, 0.9057], ["N", 0.6255, 0.0981, 0.696], ["N", 0.5273, 0.8721, 0.846], ["N", 0.014, 0.9998, 0.9594], ["N", 0.0299, 0.6821, 0.8091], ["Al", 0.8449, 0.4975, 0.9449], ["Al", 0.1446, 0.8497, 0.7158], ["N", 0.1426, 0.199, 0.7057], ["Al", 0.8486, 0.4039, 0.8315], ["Al", 0.3961, 0.9527, 0.8432], ["Si", 0.1072, 0.9906, 0.7683], ["N", 0.6651, 0.3564, 0.6453], ["N", 0.4327, 0.7559, 0.76], ["Al", 0.1184, 0.3605, 0.7195], ["Al", 0.5261, 0.8548, 0.9397], ["Si", 0.5612, 0.2711, 0.8353], ["N", 0.0156, 0.5076, 0.8537], ["N", 0.8425, 0.4591, 0.906], ["Al", 0.9379, 0.0193, 0.8316], ["O", 0.4263, 0.9972, 0.8031], ["Al", 0.2975, 0.2221, 0.7268], ["O", 0.0839, 0.6708, 0.6981], ["N", 0.3272, 0.9614, 0.6969], ["Si", 0.7653, 0.6484, 0.756], ["Al", 0.0737, 0.6774, 0.7695], ["Si", 0.497, 0.6123, 0.8931], ["N", 0.2159, 0.818, 0.8552], ["N", 0.3049, 0.1421, 0.6477], ["Si", 0.9788, 0.021, 0.7155], ["N", 0.8553, 0.3619, 0.792], ["N", 0.7103, 0.0116, 0.7849], ["Si", 0.6713, 0.1437, 0.9449], ["O", 0.992, 0.7884, 0.8975], ["O", 0.3195, 0.5022, 0.71], ["Al", 0.3976, 0.5742, 0.6727], ["N", 0.1649, 0.8387, 0.646], ["Al", 0.6822, 0.0342, 0.8263], ["N", 0.663, 0.6232, 0.884], ["O", 0.2523, 0.2388, 0.8798], ["O", 0.4876, 0.0663, 0.751], ["Al", 0.7748, 0.8815, 0.768], ["Al", 0.6905, 0.4586, 0.8879], ["O", 0.0699, 0.9687, 0.8063], ["Si", 0.3431, 0.4962, 0.9499], ["Al", 0.821, 0.1992, 0.7159], ["N", 0.1496, 0.671, 0.9068], ["Si", 0.1568, 0.8225, 0.8908], ["O", 0.6679, 0.8864, 0.6459], ["Al", 0.9085, 0.5125, 0.7095], ["O", 0.5315, 0.0069, 0.9657], ["N", 0.0077, 0.4984, 0.9613], ["Si", 0.4324, 0.6749, 0.8356], ["N", 0.2631, 0.1486, 0.7627], ["O", 0.678, 0.8575, 0.962], ["N", 0.3438, 0.1664, 0.9615], ["N", 0.3731, 0.5671, 0.8656], ["Si", 0.1392, 0.6606, 0.8345], ["Al", 0.1825, 0.9941, 0.9442], ["O", 0.3145, 0.6611, 0.6476], ["O", 0.823, 0.9328, 0.905], ["Al", 0.6573, 0.1933, 0.6592], ["N", 0.1431, 0.3286, 0.6478], ["O", 0.9797, 0.1704, 0.8108], ["N", 0.9764, 0.3725, 0.6958], ["N", 0.8332, 0.1915, 0.6457], ["Al", 0.4956, 0.6882, 0.7295], ["N", 0.3592, 0.6695, 0.9599], ["N", 0.1508, 0.8627, 0.7563], ["N", 0.6585, 0.3114, 0.9592], ["Al", 0.2368, 0.3965, 0.8874], ["Si", 0.3031, 0.608, 0.7783], ["N", 0.6318, 0.4626, 0.7611], ["Si", 0.956, 0.7899, 0.8132], ["N", 0.7309, 0.512, 0.697], ["Al", 0.6706, 0.9482, 0.8847], ["O", 0.8037, 0.0341, 0.854], ["Al", 0.0223, 0.3403, 0.9431], ["N", 0.9624, 0.9934, 0.7529], ["Al", 0.8526, 0.9875, 0.9429], ["Al", 0.8478, 0.7995, 0.8861], ["O", 0.966, 0.2574, 0.7458], ["Al", 0.146, 0.6663, 0.6616], ["Al", 0.1598, 0.1734, 0.6641], ["O", 0.5065, 0.304, 0.9098], ["Si", 0.6808, 0.5151, 0.6613], ["Si", 0.9953, 0.3506, 0.6589], ["N", 0.5162, 0.5206, 0.6509], ["N", 0.0201, 0.9005, 0.6992], ["Si", 0.7916, 0.419, 0.7652], ["O", 0.4883, 0.4643, 0.9645], ["N", 0.4683, 0.2502, 0.7128], ["N", 0.8722, 0.817, 0.8441], ["N", 0.9904, 0.0072, 0.6456], ["Al", 0.5118, 0.9392, 0.774], ["O", 0.5432, 0.7747, 0.906], ["O", 0.1494, 0.5605, 0.7614], ["Si", 0.6302, 0.3873, 0.7229], ["N", 0.0659, 0.3767, 0.9039], ["Si", 0.4854, 0.4575, 0.7921], ["O", 0.3531, 0.4742, 0.7746], ["N", 0.4781, 0.2961, 0.805], ["N", 0.1856, 0.8375, 0.9623], ["O", 0.4932, 0.7506, 0.6923], ["Si", 0.0177, 0.502, 0.8921], ["Al", 0.98, 0.8361, 0.6618], ["N", 0.5361, 0.5987, 0.8175], ["N", 0.8281, 0.6695, 0.6459], ["Si", 0.3201, 0.9975, 0.66], ["Si", 0.4914, 0.3047, 0.9466], ["N", 0.3843, 0.4806, 0.9161], ["N", 0.8989, 0.5921, 0.7487], ["N", 0.7484, 0.3238, 0.7327], ["N", 0.8429, 0.0419, 0.7008], ["N", 0.4379, 0.139, 0.8581], ["N", 0.1843, 0.3603, 0.9631], ["N", 0.6978, 0.4447, 0.8461], ["N", 0.6263, 0.0358, 0.9155], ["O", 0.6815, 0.2046, 0.8336], ["Si", 0.3426, 0.1567, 0.8863], ["Al", 0.4033, 0.1296, 0.7812], ["Si", 0.4792, 0.0927, 0.7148], ["Al", 0.6904, 0.6253, 0.8405], ["N", 0.0107, 0.5027, 0.6434], ["Al", 0.1737, 0.6756, 0.9461], ["Al", 0.8949, 0.2096, 0.7823], ["N", 0.841, 0.17, 0.959], ["N", 0.8194, 0.744, 0.7884], ["Al", 0.8401, 0.0258, 0.6613], ["N", 0.4836, 0.0088, 0.6457], ["N", 0.2827, 0.6476, 0.8148], ["N", 0.6758, 0.7272, 0.7406]]}, "structure_after_r2scan": {"lattice_angstrom": [[9.228, 5.328, 0.0], [-9.228, 5.328, 0.0], [0.0, 0.0, 45.081]], "sites_fractional": [["Si", 0.9954, 0.5023, 0.6062], ["Si", 0.1622, 0.8361, 0.6065], ["Si", 0.9961, 0.0046, 0.6073], ["Si", 0.1599, 0.3346, 0.6092], ["Si", 0.326, 0.6658, 0.6088], ["Si", 0.3272, 0.1675, 0.6095], ["Si", 0.4985, 0.5049, 0.6117], ["Si", 0.6625, 0.8418, 0.6086], ["Si", 0.4921, 0.0014, 0.6067], ["Si", 0.6625, 0.3409, 0.6075], ["Si", 0.8294, 0.6693, 0.6082], ["Si", 0.8303, 0.1742, 0.6064], ["C", 0.1645, 0.6702, 0.5936], ["C", 0.3286, 0.003, 0.5932], ["C", 0.164, 0.1708, 0.5943], ["C", 0.3303, 0.5018, 0.5963], ["C", 0.4933, 0.8331, 0.5949], ["C", 0.4937, 0.337, 0.595], ["C", 0.6624, 0.6722, 0.5953], ["C", 0.829, 0.0044, 0.5937], ["C", 0.6611, 0.1694, 0.594], ["C", 0.83, 0.5039, 0.5929], ["C", 0.9961, 0.8365, 0.5938], ["C", 0.9974, 0.3362, 0.5927], ["Si", 0.1668, 0.6674, 0.5518], ["Si", 0.3325, 0.0009, 0.5518], ["Si", 0.1667, 0.1678, 0.5524], ["Si", 0.3333, 0.5, 0.553], ["Si", 0.4986, 0.8325, 0.5523], ["Si", 0.4984, 0.3342, 0.5528], ["Si", 0.6656, 0.6675, 0.5529], ["Si", 0.8327, 0.0005, 0.5519], ["Si", 0.6657, 0.1675, 0.552], ["Si", 0.8326, 0.5006, 0.5518], ["Si", 0.9992, 0.8336, 0.552], ["Si", 0.9997, 0.3334, 0.5516], ["C", 0.1667, 0.5, 0.5382], ["C", 0.3333, 0.8333, 0.5382], ["C", 0.1667, 1.0, 0.5382], ["C", 0.3333, 0.3333, 0.5382], ["C", 0.5, 0.6667, 0.5382], ["C", 0.5, 0.1667, 0.5382], ["C", 0.6667, 0.5, 0.5382], ["C", 0.8333, 0.8333, 0.5382], ["C", 0.6667, 1.0, 0.5382], ["C", 0.8333, 0.3333, 0.5382], ["C", 0.0, 0.6667, 0.5382], ["C", 0.0, 0.1667, 0.5382], ["Si", 0.1667, 0.5, 0.4962], ["Si", 0.3333, 0.8333, 0.4962], ["Si", 0.1667, 1.0, 0.4962], ["Si", 0.3333, 0.3333, 0.4962], ["Si", 0.5, 0.6667, 0.4962], ["Si", 0.5, 0.1667, 0.4962], ["Si", 0.6667, 0.5, 0.4962], ["Si", 0.8333, 0.8333, 0.4962], ["Si", 0.6667, 1.0, 0.4962], ["Si", 0.8333, 0.3333, 0.4962], ["Si", 0.0, 0.6667, 0.4962], ["Si", 0.0, 0.1667, 0.4962], ["C", 0.1667, 0.6667, 0.4822], ["C", 0.3333, 0.0, 0.4822], ["C", 0.1667, 0.1667, 0.4822], ["C", 0.3333, 0.5, 0.4822], ["C", 0.5, 0.8333, 0.4822], ["C", 0.5, 0.3333, 0.4822], ["C", 0.6667, 0.6667, 0.4822], ["C", 0.8333, 0.0, 0.4822], ["C", 0.6667, 0.1667, 0.4822], ["C", 0.8333, 0.5, 0.4822], ["C", 0.0, 0.8333, 0.4822], ["C", 0.0, 0.3333, 0.4822], ["Si", 0.1667, 0.6667, 0.4403], ["Si", 0.3333, 0.0, 0.4403], ["Si", 0.1667, 0.1667, 0.4403], ["Si", 0.3333, 0.5, 0.4403], ["Si", 0.5, 0.8333, 0.4403], ["Si", 0.5, 0.3333, 0.4403], ["Si", 0.6667, 0.6667, 0.4403], ["Si", 0.8333, 0.0, 0.4403], ["Si", 0.6667, 0.1667, 0.4403], ["Si", 0.8333, 0.5, 0.4403], ["Si", 0.0, 0.8333, 0.4403], ["Si", 0.0, 0.3333, 0.4403], ["C", 1.0, 0.5, 0.4265], ["C", 0.1667, 0.8333, 0.4265], ["C", 0.0, 0.0, 0.4265], ["C", 0.1667, 0.3333, 0.4265], ["C", 0.3333, 0.6667, 0.4265], ["C", 0.3333, 0.1667, 0.4265], ["C", 0.5, 0.5, 0.4265], ["C", 0.6667, 0.8333, 0.4265], ["C", 0.5, 1.0, 0.4265], ["C", 0.6667, 0.3333, 0.4265], ["C", 0.8333, 0.6667, 0.4265], ["C", 0.8333, 0.1667, 0.4265], ["Si", 1.0, 0.5, 0.3845], ["Si", 0.1667, 0.8333, 0.3845], ["Si", 0.0, 0.0, 0.3845], ["Si", 0.1667, 0.3333, 0.3845], ["Si", 0.3333, 0.6667, 0.3845], ["Si", 0.3333, 0.1667, 0.3845], ["Si", 0.5, 0.5, 0.3845], ["Si", 0.6667, 0.8333, 0.3845], ["Si", 0.5, 1.0, 0.3845], ["Si", 0.6667, 0.3333, 0.3845], ["Si", 0.8333, 0.6667, 0.3845], ["Si", 0.8333, 0.1667, 0.3845], ["C", 0.1667, 0.6667, 0.3705], ["C", 0.3333, 0.0, 0.3705], ["C", 0.1667, 0.1667, 0.3705], ["C", 0.3333, 0.5, 0.3705], ["C", 0.5, 0.8333, 0.3705], ["C", 0.5, 0.3333, 0.3705], ["C", 0.6667, 0.6667, 0.3705], ["C", 0.8333, 0.0, 0.3705], ["C", 0.6667, 0.1667, 0.3705], ["C", 0.8333, 0.5, 0.3705], ["C", 0.0, 0.8333, 0.3705], ["C", 0.0, 0.3333, 0.3705], ["H", 0.1667, 0.6667, 0.3468], ["H", 0.3333, 0.0, 0.3468], ["H", 0.1667, 0.1667, 0.3468], ["H", 0.3333, 0.5, 0.3468], ["H", 0.5, 0.8333, 0.3468], ["H", 0.5, 0.3333, 0.3468], ["H", 0.6667, 0.6667, 0.3468], ["H", 0.8333, 0.0, 0.3468], ["H", 0.6667, 0.1667, 0.3468], ["H", 0.8333, 0.5, 0.3468], ["H", 0.0, 0.8333, 0.3468], ["H", 0.0, 0.3333, 0.3468], ["Si", 0.0045, 0.496, 1.0], ["Si", 0.1708, 0.8296, 0.9992], ["Si", 0.0061, 0.996, 0.9972], ["Si", 0.1712, 0.3312, 0.0006], ["Si", 0.3406, 0.6655, 0.9999], ["Si", 0.3349, 0.1624, 0.9996], ["Si", 0.5048, 0.4929, 0.0022], ["Si", 0.6718, 0.834, 0.9996], ["Si", 0.503, 0.9978, 0.0023], ["Si", 0.6685, 0.3259, 0.0004], ["Si", 0.8366, 0.6603, 0.9981], ["Si", 0.8396, 0.1646, 0.9995], ["C", 0.1718, 0.6628, 0.0137], ["C", 0.3365, 0.998, 0.0144], ["C", 0.1695, 0.1633, 0.0137], ["C", 0.3401, 0.4988, 0.0145], ["C", 0.5044, 0.8314, 0.0141], ["C", 0.5042, 0.328, 0.0145], ["C", 0.6705, 0.6653, 0.0124], ["C", 0.8386, 0.998, 0.0129], ["C", 0.672, 0.1639, 0.0142], ["C", 0.8353, 0.4944, 0.0136], ["C", 0.0017, 0.8285, 0.0131], ["C", 0.0029, 0.3296, 0.0142], ["Si", 0.1675, 0.6661, 0.0556], ["Si", 0.3333, 0.9997, 0.0559], ["Si", 0.1667, 0.1654, 0.0554], ["Si", 0.3343, 0.5, 0.0561], ["Si", 0.5004, 0.8326, 0.0561], ["Si", 0.5006, 0.332, 0.0562], ["Si", 0.6678, 0.6671, 0.0554], ["Si", 0.8349, 0.9999, 0.0553], ["Si", 0.6682, 0.1669, 0.0561], ["Si", 0.8337, 0.4991, 0.0556], ["Si", 0.0, 0.8325, 0.055], ["Si", 0.0, 0.3323, 0.0558], ["C", 0.1667, 0.5, 0.0697], ["C", 0.3333, 0.8333, 0.0697], ["C", 0.1667, 1.0, 0.0697], ["C", 0.3333, 0.3333, 0.0697], ["C", 0.5, 0.6667, 0.0697], ["C", 0.5, 0.1667, 0.0697], ["C", 0.6667, 0.5, 0.0697], ["C", 0.8333, 0.8333, 0.0697], ["C", 0.6667, 1.0, 0.0697], ["C", 0.8333, 0.3333, 0.0697], ["C", 0.0, 0.6667, 0.0697], ["C", 0.0, 0.1667, 0.0697], ["Si", 0.1667, 0.5, 0.1117], ["Si", 0.3333, 0.8333, 0.1117], ["Si", 0.1667, 1.0, 0.1117], ["Si", 0.3333, 0.3333, 0.1117], ["Si", 0.5, 0.6667, 0.1117], ["Si", 0.5, 0.1667, 0.1117], ["Si", 0.6667, 0.5, 0.1117], ["Si", 0.8333, 0.8333, 0.1117], ["Si", 0.6667, 1.0, 0.1117], ["Si", 0.8333, 0.3333, 0.1117], ["Si", 0.0, 0.6667, 0.1117], ["Si", 0.0, 0.1667, 0.1117], ["C", 0.1667, 0.6667, 0.1257], ["C", 0.3333, 0.0, 0.1257], ["C", 0.1667, 0.1667, 0.1257], ["C", 0.3333, 0.5, 0.1257], ["C", 0.5, 0.8333, 0.1257], ["C", 0.5, 0.3333, 0.1257], ["C", 0.6667, 0.6667, 0.1257], ["C", 0.8333, 0.0, 0.1257], ["C", 0.6667, 0.1667, 0.1257], ["C", 0.8333, 0.5, 0.1257], ["C", 0.0, 0.8333, 0.1257], ["C", 0.0, 0.3333, 0.1257], ["Si", 0.1667, 0.6667, 0.1676], ["Si", 0.3333, 0.0, 0.1676], ["Si", 0.1667, 0.1667, 0.1676], ["Si", 0.3333, 0.5, 0.1676], ["Si", 0.5, 0.8333, 0.1676], ["Si", 0.5, 0.3333, 0.1676], ["Si", 0.6667, 0.6667, 0.1676], ["Si", 0.8333, 0.0, 0.1676], ["Si", 0.6667, 0.1667, 0.1676], ["Si", 0.8333, 0.5, 0.1676], ["Si", 0.0, 0.8333, 0.1676], ["Si", 0.0, 0.3333, 0.1676], ["C", 1.0, 0.5, 0.1814], ["C", 0.1667, 0.8333, 0.1814], ["C", 0.0, 0.0, 0.1814], ["C", 0.1667, 0.3333, 0.1814], ["C", 0.3333, 0.6667, 0.1814], ["C", 0.3333, 0.1667, 0.1814], ["C", 0.5, 0.5, 0.1814], ["C", 0.6667, 0.8333, 0.1814], ["C", 0.5, 1.0, 0.1814], ["C", 0.6667, 0.3333, 0.1814], ["C", 0.8333, 0.6667, 0.1814], ["C", 0.8333, 0.1667, 0.1814], ["Si", 1.0, 0.5, 0.2234], ["Si", 0.1667, 0.8333, 0.2234], ["Si", 0.0, 0.0, 0.2234], ["Si", 0.1667, 0.3333, 0.2234], ["Si", 0.3333, 0.6667, 0.2234], ["Si", 0.3333, 0.1667, 0.2234], ["Si", 0.5, 0.5, 0.2234], ["Si", 0.6667, 0.8333, 0.2234], ["Si", 0.5, 1.0, 0.2234], ["Si", 0.6667, 0.3333, 0.2234], ["Si", 0.8333, 0.6667, 0.2234], ["Si", 0.8333, 0.1667, 0.2234], ["C", 0.1667, 0.6667, 0.2374], ["C", 0.3333, 0.0, 0.2374], ["C", 0.1667, 0.1667, 0.2374], ["C", 0.3333, 0.5, 0.2374], ["C", 0.5, 0.8333, 0.2374], ["C", 0.5, 0.3333, 0.2374], ["C", 0.6667, 0.6667, 0.2374], ["C", 0.8333, 0.0, 0.2374], ["C", 0.6667, 0.1667, 0.2374], ["C", 0.8333, 0.5, 0.2374], ["C", 0.0, 0.8333, 0.2374], ["C", 0.0, 0.3333, 0.2374], ["H", 0.1667, 0.6667, 0.2611], ["H", 0.3333, 0.0, 0.2611], ["H", 0.1667, 0.1667, 0.2611], ["H", 0.3333, 0.5, 0.2611], ["H", 0.5, 0.8333, 0.2611], ["H", 0.5, 0.3333, 0.2611], ["H", 0.6667, 0.6667, 0.2611], ["H", 0.8333, 0.0, 0.2611], ["H", 0.6667, 0.1667, 0.2611], ["H", 0.8333, 0.5, 0.2611], ["H", 0.0, 0.8333, 0.2611], ["H", 0.0, 0.3333, 0.2611], ["O", 0.8181, 0.6262, 0.9626], ["Al", 0.544, 0.9095, 0.6739], ["N", 0.2454, 0.9885, 0.9056], ["N", 0.6231, 0.0913, 0.6957], ["N", 0.5201, 0.8576, 0.8459], ["N", 0.0106, 0.9944, 0.9593], ["N", 0.0211, 0.6674, 0.8088], ["Al", 0.8422, 0.4928, 0.9449], ["Al", 0.1425, 0.843, 0.716], ["N", 0.1408, 0.1965, 0.7064], ["Al", 0.8413, 0.3905, 0.8316], ["Al", 0.3891, 0.9377, 0.843], ["Si", 0.1009, 0.9788, 0.7685], ["N", 0.6632, 0.3516, 0.6454], ["N", 0.4265, 0.7431, 0.7599], ["Al", 0.1149, 0.3571, 0.7206], ["Al", 0.5233, 0.8476, 0.9397], ["Si", 0.5551, 0.2562, 0.8352], ["N", 0.0078, 0.4951, 0.8538], ["N", 0.8362, 0.4462, 0.9063], ["Al", 0.9319, 0.0051, 0.8312], ["O", 0.421, 0.9833, 0.8031], ["Al", 0.2935, 0.2143, 0.7277], ["O", 0.079, 0.6647, 0.698], ["N", 0.3258, 0.9524, 0.6967], ["Si", 0.7571, 0.6358, 0.7556], ["Al", 0.0679, 0.6649, 0.7694], ["Si", 0.4906, 0.6015, 0.8932], ["N", 0.2082, 0.8052, 0.855], ["N", 0.3019, 0.1377, 0.6478], ["Si", 0.9782, 0.0172, 0.7158], ["N", 0.8479, 0.3491, 0.7921], ["N", 0.7046, 0.9981, 0.7847], ["Si", 0.6695, 0.1383, 0.9447], ["O", 0.9855, 0.7771, 0.8972], ["O", 0.3187, 0.499, 0.7097], ["Al", 0.3972, 0.5712, 0.6727], ["N", 0.1629, 0.8353, 0.6459], ["Al", 0.6762, 0.0198, 0.8261], ["N", 0.6556, 0.6101, 0.8844], ["O", 0.2477, 0.2287, 0.8796], ["O", 0.482, 0.0527, 0.7508], ["Al", 0.7701, 0.8709, 0.7673], ["Al", 0.6826, 0.4434, 0.8881], ["O", 0.0608, 0.9543, 0.8063], ["Si", 0.3392, 0.4906, 0.95], ["Al", 0.8177, 0.1917, 0.7161], ["N", 0.1431, 0.6605, 0.9069], ["Si", 0.1499, 0.8108, 0.8905], ["O", 0.6655, 0.8845, 0.6455], ["Al", 0.9038, 0.5042, 0.7098], ["O", 0.5302, 0.0026, 0.9656], ["N", 0.005, 0.4942, 0.9614], ["Si", 0.4241, 0.6606, 0.8355], ["N", 0.2579, 0.136, 0.7631], ["O", 0.6759, 0.8528, 0.9622], ["N", 0.3404, 0.1616, 0.9613], ["N", 0.3654, 0.5557, 0.866], ["Si", 0.1306, 0.647, 0.8343], ["Al", 0.1782, 0.9872, 0.944], ["O", 0.3137, 0.6591, 0.6474], ["O", 0.8169, 0.9201, 0.9051], ["Al", 0.6555, 0.1888, 0.6593], ["N", 0.1406, 0.3241, 0.648], ["O", 0.9733, 0.1576, 0.8109], ["N", 0.9736, 0.3674, 0.6961], ["N", 0.832, 0.1884, 0.6457], ["Al", 0.4906, 0.6785, 0.7292], ["N", 0.3565, 0.6648, 0.9599], ["N", 0.1446, 0.8509, 0.7564], ["N", 0.6544, 0.3059, 0.9591], ["Al", 0.2308, 0.3858, 0.8876], ["Si", 0.2972, 0.595, 0.7781], ["N", 0.624, 0.4506, 0.7606], ["Si", 0.946, 0.7744, 0.8128], ["N", 0.7258, 0.502, 0.6971], ["Al", 0.6656, 0.9369, 0.8847], ["O", 0.797, 0.0182, 0.8537], ["Al", 0.0188, 0.3351, 0.9435], ["N", 0.9585, 0.9848, 0.7528], ["Al", 0.8494, 0.981, 0.9424], ["Al", 0.8408, 0.7868, 0.8858], ["O", 0.961, 0.2492, 0.746], ["Al", 0.1439, 0.6631, 0.6618], ["Al", 0.1578, 0.1697, 0.6646], ["O", 0.5039, 0.2958, 0.9096], ["Si", 0.6792, 0.5105, 0.6615], ["Si", 0.9941, 0.3471, 0.6591], ["N", 0.5156, 0.5175, 0.6508], ["N", 0.0237, 0.9005, 0.699], ["Si", 0.7864, 0.4069, 0.7651], ["O", 0.4843, 0.4606, 0.9647], ["N", 0.4625, 0.2394, 0.7129], ["N", 0.8623, 0.8006, 0.8438], ["N", 0.9881, 0.0036, 0.6456], ["Al", 0.5063, 0.9256, 0.774], ["O", 0.5366, 0.7642, 0.9062], ["O", 0.1441, 0.5472, 0.7607], ["Si", 0.6243, 0.3765, 0.723], ["N", 0.0607, 0.3668, 0.9043], ["Si", 0.4784, 0.4425, 0.792], ["O", 0.347, 0.461, 0.7743], ["N", 0.4739, 0.2827, 0.8047], ["N", 0.1817, 0.8315, 0.9622], ["O", 0.4928, 0.7467, 0.6921], ["Si", 0.0114, 0.4908, 0.8921], ["Al", 0.9793, 0.8335, 0.6619], ["N", 0.5276, 0.5826, 0.8177], ["N", 0.8274, 0.6656, 0.6461], ["Si", 0.3181, 0.9934, 0.66], ["Si", 0.4874, 0.2986, 0.9462], ["N", 0.3784, 0.4695, 0.9164], ["N", 0.8925, 0.5802, 0.7488], ["N", 0.7424, 0.3128, 0.7326], ["N", 0.8426, 0.0375, 0.7007], ["N", 0.4307, 0.1244, 0.858], ["N", 0.1809, 0.3568, 0.9634], ["N", 0.69, 0.43, 0.8464], ["N", 0.626, 0.0277, 0.9157], ["O", 0.6755, 0.1902, 0.8338], ["Si", 0.3344, 0.143, 0.8856], ["Al", 0.3977, 0.1148, 0.7812], ["Si", 0.4769, 0.0842, 0.7148], ["Al", 0.6806, 0.609, 0.841], ["N", 0.0108, 0.4993, 0.6435], ["Al", 0.1703, 0.6699, 0.946], ["Al", 0.8894, 0.1978, 0.7825], ["N", 0.8384, 0.1661, 0.9591], ["N", 0.8129, 0.7332, 0.7876], ["Al", 0.8378, 0.0218, 0.6613], ["N", 0.4814, 0.006, 0.6454], ["N", 0.2738, 0.6324, 0.8146], ["N", 0.6718, 0.7172, 0.7396]]}, "definitions": "The barrier for holes is the channel's valence edge less the insulator's, and that for electrons is the insulator's conduction edge less the channel's. By our own rule, the glass's valence edge passes over one filled level for every 20 anions, which in oxides usually puts it 0.2 to 0.7 eV under the highest, and with nitrogen can put it further. Its conduction edge passes over up to as many empty levels that are spread over fewer than ten atoms.", "run_times": ["r²SCAN and HSE06 on the channel's crystal (8 atoms): 8 s on 16 vCPUs (Intel Xeon).", "melt, quench and vibrations of the glass with PET-MAD, 6 runs (131 atoms): 1,250 to 4,583 s each on 4 vCPUs (AMD EPYC, Intel Xeon).", "r²SCAN relaxation of the glass in the DFT code, 6 runs (131 atoms): 103 to 404 s each on 16 vCPUs (AMD EPYC, Intel Xeon).", "levels of the glass in the DFT code, once with HSE06 and twice with dielectric-dependent PBE0, 6 runs (131 atoms): 139 to 274 s each on 16 vCPUs (AMD EPYC).", "melt and quench of the insulator on the channel with PET-MAD, 10 runs (301 atoms): 587 to 1,867 s each on 16 vCPUs (AMD EPYC, Intel Xeon).", "r²SCAN relaxation of the stack in the DFT code, 10 runs (397 atoms): 137 to 647 s each on 16 vCPUs (Intel Xeon)."]}